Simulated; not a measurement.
{"formula": "RhGe", "space_group": "Pnma", "property": "relaxed structure and ground state", "method": {"name": "PBE+D3", "program": "dft", "in_general": "The crystal is relaxed with density functional theory in a plane-wave PAW code, using PBE+D3, with spin. That is PBE, a GGA functional, with the D3(BJ) correction for dispersion forces. DFT starts from a learned potential's guess (PET-MAD or PET-OMat) where that lies near the starting structure, and from the starting structure too where the guess goes far. A few collinear magnetic orders are tried wherever a moment survives, and the relaxation keeps the starting symmetry unless such an order lowers it. All this is at 0 K, for perfectly ordered crystals, without zero-point energy, spin–orbit coupling or a Hubbard U."}, "structure": {"cell": {"a": 5.691, "b": 3.232, "c": 6.486}, "sites": [["Rh", "4c", 0.0048, 0.25, 0.2016], ["Ge", "4c", 0.1912, 0.25, 0.561]], "relaxed_in": "PBE+D3", "starting_structure": "a measured one from the Crystallography Open Database", "before_relaxation": {"space_group": "Pnma", "cell": {"a": 5.7, "b": 3.25, "c": 6.48}, "sites": [["Rh", "4c", 0.007, 0.25, 0.202], ["Ge", "4c", 0.191, 0.25, 0.564]]}}, "values": {"volume_Å3_per_atom": 14.91, "density_g_per_cm3": 9.77, "formation_energy_eV_per_atom": -0.584, "band_gap_eV": 0.0, "magnetic_order": "none"}, "measured": ["Measured at an unlisted temperature: a = 5.700 Å, b = 3.250 Å and c = 6.480 Å (Wyckoff, Crystal Structures, volume 1, 1963; COD 9008941). The relaxed volume is 0.6% smaller. In the measured cell, the relaxed fractional coordinates put every atom within 0.02 Å of its measured place."], "notes_on_the_results": {"notes": ["Relaxed RhGe: space group Pnma, 8 atoms in the primitive cell, 14.91 Å³ per atom, 9.77 g/cm³", "Neighbours: Rh has 6 Ge at 2.47 to 2.56 Å and 4 Rh (2 at 2.91 and 2 at 3.08 Å). Ge has 6 Rh at 2.47 to 2.56 Å and 2 Ge at 2.82 Å.", "Formation energy: −0.584 eV per atom, from fcc Rh (space group Fm-3m) and Ge (space group Fd-3m).", "Magnetism: no moments. No lower state came from starting with parallel spins.", "Band gap (PBE+D3): none, so it is a metal. The density of states at the Fermi level, averaged over about 0.1 eV, is 0.50 per eV per atom."]}, "run_times": {"this_calculation": ["PBE+D3 single point, 5 runs (8 atoms): from 7 s (270 k-points, light settings) to 15 s (270 k-points, spin-polarised, light settings) on 4 vCPUs, summing to 59 s.", "PBE+D3 relaxation, 2 runs (8 atoms, 320 k-points): 8 s (2 steps) and 35 s (7 steps) on 4 vCPUs.", "PBE+D3 single point with band energies (8 atoms, 360 k-points, bands at 292 k-points): 26 s on 4 vCPUs (Intel Xeon).", "s-dftd3, D3 dispersion energies at several volumes (8 atoms): 1 s on 4 vCPUs (AMD EPYC).", "Together these used 8.6 vCPU-minutes."]}}